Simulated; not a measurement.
{"layers_of": "EtCp", "formula": "C7H9", "series": "Only the coverage changes.", "abbreviations": {"EtCp": "ethylcyclopentadienyl, C7H9"}, "face": "Rh(111)", "about": "Part of a network of reactions for the thermal atomic layer deposition of Rh on itself. The slab was cut from the crystal at rev-vdW-DF2's lattice (a = 3.811 Å), and is 6.6 Å thick, with its lowest 50% of atoms held. In rev-vdW-DF2's tests of this slab with Cl, CO and an adatom, a finer k-mesh than the energies' moved an energy of adsorption by up to 0.01 eV (0.6%), a wider cell (where the site was the same) by 0.04 eV (2.1%), and more held layers by 0.06 eV (3.0%), where the percentages are of those energies' mean size. The clean slab has no moment in rev-vdW-DF2, but r²SCAN+rVV10 has a magnetic state that is 3 meV an atom lower, which isn't used.", "method": "Plane-wave PAW DFT in our DFT code. rev-vdW-DF2 made the structures and vibrations, from starts that learned potentials proposed, and r²SCAN+rVV10, optB88-vdW and RPBE are single points on those structures. optB88-vdW is close kin to rev-vdW-DF2, so their agreement shows little. RPBE has no dispersion, so it binds large fragments too weakly, to the slab and to each other. A star marks what is adsorbed. Energies are electronic, with no zero-point energy unless they say so. PET-MAD ran with D3 dispersion. The slab is Rh100, with its lowest 50 atoms held, in a cell of 1.57 nm² by 27.5 Å, with a dipole correction. Its k-mesh is 2×2 shifted for structures and 3×3 for energies, which are extrapolated from a Gaussian smearing of 0.2 eV. Each energy had a search for lower electronic states. rev-vdW-DF2's also tested for a magnet, and the other methods have spin only where it found one. Each layer is the lowest that was found with every copy whole and touching the slab, and with no atom of the slab over about 1.8 Å from its site. It has to repeat with the cell, so an order that doesn't fit is missed. Copies may not come within bonding distance, of about 1.25 single bonds, except by metal, Si or B atoms, or as bare P. Nothing here tests a layer against breaking up, or against a compound of the film. The cell holds only a few copies, and some counts can't pack evenly in it. So where the binding jumps, and by how much, depends on the cell as well as on the ligand. ", "known_errors": ["Against 9 binding energies of H, O and small molecules on Ru, Rh and Ir, derived from measurements, the mean absolute error was 0.33 eV (29% of the mean size) in rev-vdW-DF2, 0.49 (43%) in r²SCAN+rVV10, 0.33 (29%) in optB88-vdW and 0.29 (25%) in RPBE. In rev-vdW-DF2, all of them were too strong. RPBE's error is mostly that of NH₃ and two alkanes, which it binds too weakly or not at all. In rev-vdW-DF2, 7 differences between them of over 0.2 eV (0.61 on average) were 25% off, and 100% had the right sign. So rev-vdW-DF2 missed our pass mark (0.2 eV and 25%, with differences under 50% off and 85% right in sign). Trends between faces are barely tested. No measured case had a halogen, a precursor or a large ligand, or was on Mo or a compound.", "Against the 7 densest layers seen in vacuum on Ru and Rh, the mean absolute error was 0.10 of a layer (17% of the mean size) in rev-vdW-DF2, 0.14 (23%) in r²SCAN+rVV10, 0.10 (17%) in optB88-vdW and 0.08 (14%) in RPBE. Ours end where one more molecule binds by under 30 kT, partly at assumed temperatures, and Cl's and Br's were 56% and 31% too dense in rev-vdW-DF2, though slow sticking may limit the measured ones. Against 2 measured falls of binding with coverage on Ru, the mean absolute error was 0.18 eV (41% of the mean size) in rev-vdW-DF2, 0.15 (34%) in r²SCAN+rVV10, 0.18 (40%) in optB88-vdW and 0.07 (16%) in RPBE. So rev-vdW-DF2 met our pass mark (20% in the layers, and 0.2 eV and 50% in the falls). No measured case was of a large ligand, or on Mo or a compound.", "For 42 random fragments and faces, a search twice as long from another seed differed by 0.010 eV a copy on average over 216 counts (4% of their mean change with coverage), and 0.24 at worst, where no atom of the slab had moved by over 0.8 Å. Where one had, it was 0.037 eV a copy on average over 69 counts (11% of their mean change with coverage), and 0.23 at worst.", "In 54 random cases with no spin in the narrower cells, VASP's r²SCAN+rVV10 gave the changes in a copy's mean energy with coverage within 0.011 eV of this program's on average (2.4% of their mean size), and 0.05 eV at worst."], "search": "At each count the learned potential PET-MAD began 80 to 112 relaxations, of ordered and random arrangements and of changes to the lowest. Another learned potential also ranked the lowest, with short anneals. DFT relaxed up to 5 of each count, and a lower one may exist.", "reaction": "7 CH4(g) → (EtCp)* + 9.5 H2(g)", "how_to_read": "A further copy's energy is the mean for those added since the row before. Structures have z from the clean slab's highest atom, and leave out H. Distances between copies leave out H.", "clean_face_in_rev-vdW-DF2": {"sides_Å": [[13.48, 0.0], [-6.74, 11.67]], "repeats_of_its_smallest_cell": 25, "work_function_eV": 5.42, "highest_atoms_Å": "Rh 0.00 0.00 -2.17; Rh -1.35 2.33 -2.17; Rh -2.70 4.67 -2.17; Rh -4.04 7.00 -2.17; Rh -5.39 9.34 -2.17; Rh 2.69 0.00 -2.17; Rh 1.35 2.33 -2.17; Rh 0.00 4.67 -2.17; Rh -1.35 7.00 -2.17; Rh -2.70 9.34 -2.17; Rh 5.39 0.00 -2.17; Rh 4.04 2.33 -2.17; Rh 2.69 4.67 -2.17; Rh 1.35 7.00 -2.17; Rh 0.00 9.34 -2.17; Rh 8.08 0.00 -2.17; Rh 6.74 2.33 -2.17; Rh 5.39 4.67 -2.17; Rh 4.04 7.00 -2.17; Rh 2.69 9.34 -2.17; Rh 10.78 0.00 -2.17; Rh 9.43 2.33 -2.17; Rh 8.08 4.67 -2.17; Rh 6.74 7.00 -2.17; Rh 5.39 9.34 -2.17; Rh 0.00 1.55 0.00; Rh -1.34 3.89 0.00; Rh -2.69 6.22 0.00; Rh -4.04 8.56 0.00; Rh -5.39 10.89 0.00; Rh 2.70 1.55 0.00; Rh 1.35 3.89 0.00; Rh 0.00 6.22 0.00; Rh -1.34 8.56 0.00; Rh -2.69 10.89 0.00; Rh 5.39 1.55 0.00; Rh 4.05 3.89 0.00; Rh 2.70 6.22 0.00; Rh 1.35 8.56 0.00; Rh 0.00 10.89 0.00; Rh 8.09 1.55 0.00; Rh 6.74 3.89 0.00; Rh 5.39 6.22 0.00; Rh 4.05 8.56 0.00; Rh 2.70 10.89 0.00; Rh 10.78 1.55 0.00; Rh 9.44 3.89 0.00; Rh 8.09 6.22 0.00; Rh 6.74 8.56 0.00; Rh 5.39 10.89 0.00"}, "layers": [{"copies": 1, "per_nm²": 0.6, "each_further_copy_eV": {"rev-vdW-DF2": 4.52, "r²SCAN+rVV10": 5.05, "optB88-vdW": 4.58, "RPBE": 7.21, "range": "2.69 eV, 50% of their mean size (0.53 eV without RPBE)", "signs": "agree"}, "in_rev-vdW-DF2": {"copies_by_their_bonds": {"C to 1 Rh (×5)": 1}, "bonds_to_the_slab_Å": {"C–Rh": "2.11 to 2.23"}, "mean_bader_charge_e": -0.1, "work_function_eV": 4.64, "largest_move_of_a_slab_atom_Å": 0.2, "structure_Å": "C 11.54 4.17 3.21; C 10.11 4.61 2.92; C 9.93 5.94 2.24; C 10.87 7.03 2.23; C 10.13 8.30 2.19; C 8.72 7.99 2.15; C 8.56 6.52 2.11"}}, {"copies": 2, "per_nm²": 1.3, "each_further_copy_eV": {"rev-vdW-DF2": 4.67, "r²SCAN+rVV10": 5.21, "optB88-vdW": 4.7, "RPBE": 7.43, "range": "2.76 eV, 50% of their mean size (0.54 eV without RPBE)", "signs": "agree"}, "mean_of_all_copies_eV": {"rev-vdW-DF2": 4.59, "r²SCAN+rVV10": 5.13, "optB88-vdW": 4.64, "RPBE": 7.32}, "in_rev-vdW-DF2": {"copies_by_their_bonds": {"C to 1 Rh (×5)": 2}, "bonds_to_the_slab_Å": {"C–Rh": "2.11 to 2.21"}, "to_the_nearest_other_copy_Å": "3.87", "mean_bader_charge_e": -0.17, "work_function_eV": 4.13, "largest_move_of_a_slab_atom_Å": 0.22, "structure_Å": "C 5.97 1.88 3.25; C 7.40 2.30 2.94; C 7.58 3.63 2.24; C 6.64 4.71 2.23; C 7.39 5.99 2.19; C 8.79 5.67 2.15; C 8.95 4.20 2.11; C 3.29 11.16 3.28; C 4.35 12.21 2.97; C 5.58 11.73 2.25; C 6.08 10.38 2.23; C 7.55 10.42 2.19; C 7.96 11.79 2.14; C 6.75 12.65 2.11"}}, {"copies": 3, "per_nm²": 1.9, "each_further_copy_eV": {"rev-vdW-DF2": 4.76, "r²SCAN+rVV10": 5.31, "optB88-vdW": 4.77, "RPBE": 7.66, "range": "2.90 eV, 52% of their mean size (0.55 eV without RPBE)", "signs": "agree"}, "mean_of_all_copies_eV": {"rev-vdW-DF2": 4.65, "r²SCAN+rVV10": 5.19, "optB88-vdW": 4.68, "RPBE": 7.44}, "in_rev-vdW-DF2": {"copies_by_their_bonds": {"C to 1 Rh (×5)": 3}, "bonds_to_the_slab_Å": {"C–Rh": "2.11 to 2.21"}, "to_the_nearest_other_copy_Å": "3.69 to 3.83", "mean_bader_charge_e": -0.21, "work_function_eV": 3.77, "largest_move_of_a_slab_atom_Å": 0.23, "structure_Å": "C 5.94 1.91 3.28; C 7.37 2.31 2.96; C 7.55 3.63 2.24; C 6.62 4.72 2.22; C 7.37 5.99 2.19; C 8.77 5.67 2.15; C 8.93 4.20 2.11; C -0.89 4.36 3.30; C 0.56 4.73 3.04; C 0.80 5.99 2.25; C -0.09 7.13 2.23; C 0.72 8.36 2.18; C 2.10 7.98 2.13; C 2.19 6.50 2.11; C 3.30 11.26 3.31; C 4.40 12.26 3.00; C 5.60 11.74 2.25; C 6.07 10.38 2.23; C 7.54 10.38 2.18; C 7.98 11.75 2.14; C 6.79 12.63 2.10"}}, {"copies": 4, "per_nm²": 2.5, "each_further_copy_eV": {"rev-vdW-DF2": 4.96, "r²SCAN+rVV10": 5.63, "optB88-vdW": 4.95, "RPBE": 7.53, "range": "2.58 eV, 45% of their mean size (0.68 eV without RPBE)", "signs": "agree"}, "mean_of_all_copies_eV": {"rev-vdW-DF2": 4.73, "r²SCAN+rVV10": 5.3, "optB88-vdW": 4.75, "RPBE": 7.46}, "in_rev-vdW-DF2": {"copies_by_their_bonds": {"C to 1 Rh (×5)": 4}, "bonds_to_the_slab_Å": {"C–Rh": "2.11 to 2.20"}, "to_the_nearest_other_copy_Å": "3.49 to 3.62", "mean_bader_charge_e": -0.26, "work_function_eV": 3.64, "largest_move_of_a_slab_atom_Å": 0.21, "structure_Å": "C 1.85 -0.01 4.40; C 1.62 0.34 2.93; C 2.89 0.74 2.22; C 4.05 -0.18 2.11; C 5.26 0.68 2.15; C 4.86 2.06 2.18; C 3.38 2.09 2.21; C -0.04 4.78 4.50; C -0.20 4.65 2.98; C 0.54 5.75 2.24; C 0.10 7.12 2.17; C 1.26 8.03 2.10; C 2.45 7.15 2.16; C 2.03 5.78 2.21; C 9.58 2.35 4.50; C 9.49 2.53 2.97; C 10.06 1.34 2.24; C 11.47 1.03 2.18; C 11.66 -0.44 2.10; C 10.30 -1.02 2.16; C 9.34 0.04 2.20; C 9.35 6.82 4.50; C 9.55 6.78 2.97; C 8.24 6.90 2.24; C 7.25 5.85 2.16; C 5.89 6.43 2.10; C 6.09 7.90 2.17; C 7.50 8.18 2.21"}}, {"copies": 5, "per_nm²": 3.2, "each_further_copy_eV": {"rev-vdW-DF2": 7.91, "r²SCAN+rVV10": 8.68, "optB88-vdW": 7.8, "RPBE": 10.58, "range": "2.78 eV, 32% of their mean size (0.88 eV without RPBE)", "signs": "agree"}, "mean_of_all_copies_eV": {"rev-vdW-DF2": 5.36, "r²SCAN+rVV10": 5.97, "optB88-vdW": 5.36, "RPBE": 8.08}, "in_rev-vdW-DF2": {"copies_by_their_bonds": {"C to 1 Rh (×5)": 4, "C to 1 Rh": 1}, "bonds_to_the_slab_Å": {"C–Rh": "2.09 to 2.25"}, "to_the_nearest_other_copy_Å": "3.13 to 3.31", "mean_bader_charge_e": -0.24, "work_function_eV": 3.8, "largest_move_of_a_slab_atom_Å": 0.23, "structure_Å": "C 9.57 3.03 6.88; C 9.59 2.19 5.59; C 9.09 2.95 4.40; C 7.73 3.43 4.22; C 7.64 4.04 2.99; C 8.96 4.03 2.34; C 9.81 3.31 3.29; C 4.49 5.61 4.57; C 4.26 5.38 3.07; C 4.79 6.53 2.25; C 4.02 7.79 2.19; C 4.95 8.89 2.13; C 6.32 8.35 2.06; C 6.18 6.89 2.14; C -3.46 7.70 4.49; C -3.74 7.60 2.99; C -2.51 7.17 2.23; C -1.40 8.12 2.07; C -0.15 7.33 2.10; C -0.48 5.95 2.20; C -1.94 5.84 2.25; C 0.02 0.38 4.59; C -0.25 0.19 3.09; C 0.56 1.14 2.25; C 0.26 2.55 2.16; C 1.52 3.32 2.08; C 2.61 2.32 2.15; C 2.04 1.01 2.18; C 5.78 0.26 4.46; C 5.59 0.37 2.94; C 6.85 0.04 2.19; C 7.46 -1.26 2.21; C 8.92 -1.10 2.19; C 9.21 0.30 2.10; C 7.94 1.03 2.06"}}, {"copies": 6, "per_nm²": 3.8, "each_further_copy_eV": {"rev-vdW-DF2": 8.7, "r²SCAN+rVV10": 9.49, "optB88-vdW": 8.51, "RPBE": 11.55, "range": "3.04 eV, 32% of their mean size (0.98 eV without RPBE)", "signs": "agree"}, "mean_of_all_copies_eV": {"rev-vdW-DF2": 5.92, "r²SCAN+rVV10": 6.56, "optB88-vdW": 5.89, "RPBE": 8.66}, "in_rev-vdW-DF2": {"copies_by_their_bonds": {"C to 1 Rh (×5)": 2, "C to 1 Rh": 1, "C to 1 Rh (×4)": 1, "C to 1 Rh (×2); C to 2 Rh; H to 1 Rh": 1, "C to 1 Rh (×2)": 1}, "bonds_to_the_slab_Å": {"C–Rh": "2.09 to 2.42", "H–Rh": "1.86"}, "to_the_nearest_other_copy_Å": "2.95 to 3.14", "mean_bader_charge_e": -0.24, "work_function_eV": 3.76, "largest_move_of_a_slab_atom_Å": 0.22, "structure_Å": "C 11.19 3.56 6.58; C 11.36 3.06 5.14; C 10.39 3.68 4.17; C 8.96 3.81 4.38; C 8.38 4.37 3.27; C 9.42 4.64 2.28; C 10.66 4.22 2.93; C -4.26 7.58 4.74; C -4.95 7.73 3.37; C -4.00 8.31 2.36; C -2.64 7.85 2.16; C -1.76 8.99 2.04; C -2.60 10.22 2.02; C -3.97 9.73 2.12; C 3.35 5.10 4.92; C 4.50 5.13 3.92; C 4.68 6.41 3.17; C 4.03 7.61 3.38; C 4.56 8.62 2.49; C 5.67 8.02 1.79; C 5.68 6.60 2.15; C 0.36 7.16 6.69; C -0.65 7.29 5.54; C 0.00 7.22 4.19; C 0.77 8.27 3.60; C 1.26 7.83 2.37; C 0.81 6.47 2.16; C 0.02 6.13 3.33; C 0.47 -0.07 4.53; C -0.07 0.01 3.10; C 0.66 1.05 2.27; C 0.17 2.40 2.18; C 1.31 3.34 2.09; C 2.52 2.50 2.13; C 2.14 1.13 2.20; C 6.06 1.41 4.30; C 6.22 1.75 2.81; C 7.38 1.02 2.18; C 7.37 -0.46 2.10; C 8.78 -0.88 2.15; C 9.62 0.28 2.13; C 8.75 1.45 2.16"}}], "denser_layers": "The search stopped once further copies bound over 3.5 eV more weakly than a lone one on PET-MAD. Beyond 5 in the cell further copies bind over 3.5 eV more weakly than a lone one in rev-vdW-DF2, so those rows are forced packings. A real layer may saturate well before that.", "whether_the_methods_agree_on_further_copies": {"margin_eV": 0.05, "on_each_member's_sign": {"agree": 6, "disagree": 0}, "on_each_pair's_order": {"agree": 14, "disagree": 1}}, "run_times": ["a search for a fragment's layers with the learned potential PET-MAD (196 atoms): 5,414 s on 16 vCPUs (AMD EPYC).", "anneals by molecular dynamics, and relaxations with a learned potential, and not DFT, 6 runs (116 to 196 atoms): 89 to 151 s each on one shared H100.", "relaxations with a learned potential, and not DFT, 6 runs (116 to 196 atoms): 2 to 3 s each on one shared H100.", "rev-vdW-DF2 relaxation of a slab in our DFT code, 27 runs (100 to 196 atoms): 59 to 1,387 s each on 16 vCPUs (AMD EPYC).", "rev-vdW-DF2 single point on a slab in our DFT code, with a search for lower electronic states, 6 runs (100 to 164 atoms): 39 to 1,802 s each on 16 vCPUs (AMD EPYC).", "r²SCAN+rVV10 single point on a slab in our DFT code, with a search for lower electronic states, 7 runs (100 to 196 atoms): 298 to 724 s each on 16 vCPUs (AMD EPYC).", "optB88-vdW single point on a slab in our DFT code, with a search for lower electronic states, 7 runs (100 to 196 atoms): 86 to 268 s each on 16 vCPUs (AMD EPYC).", "RPBE single point on a slab in our DFT code, with a search for lower electronic states, 7 runs (100 to 196 atoms): 68 to 204 s each on 16 vCPUs (AMD EPYC).", "a run of our DFT code that needed more memory, 2 runs (180 to 196 atoms): 622 to 649 s each on 16 vCPUs (AMD EPYC).", "rev-vdW-DF2 single point on a slab in our DFT code, with a search for lower electronic states, 2 runs (180 to 196 atoms): 583 to 700 s each on 32 vCPUs (AMD EPYC)."]}